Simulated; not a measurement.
{"formula": "SrRuO4Cl", "space_group": "P-1", "property": "orbital make-up of the electronic states", "method": {"name": "r²SCAN, with Löwdin's projections of the states", "program": "our DFT code", "known_error": "In our tests on 61 crystals, our DFT code and VASP agreed within 0.05 eV on a centre and 1 point on a share nine times in ten, but another choice of orbitals often changes a share by 10 to 60% of itself, and typically moves a centre by 0.1 eV, or by 0.3 for an early metal's d and 0.7 for a metal's p."}, "notes": ["Our DFT code projects the states on free atoms' orbitals, made orthogonal by Löwdin's method, and our own script averages over energy, so counts and shares are approximate.", "A shell's centre is the mean energy of the middle 80% of its filled states, over all its element's atoms, and its marks are the means around their 10% and 90% points. Its count includes its share of the bonds, so a formally empty shell has one too.", "What a shell has below the lowest energy that is counted, as in the 2s bands of N, O and F, is left out, so its count can be short.", "Energies are from the valence-band top, and states are counted down to −12 eV. A shell may have gaps between its marks, so its centre is a mean and needn't be a level. Weight in a distant band can pull a mark far out, and the centre too.", "The shares of the highest filled and the lowest empty state are means over any states that are degenerate with them. Those within 0.3 eV can differ, since a flatter band nearby can outweigh that state.", "The rest of the states lies in shells that aren't named, such as most elements' outer s, or in no orbital, as between the atoms. Most metals' empty p shells aren't projected on, so their neighbours' counts and shares take in part of that weight.", "The empty d shell of Sr is projected on for the shares, and not for the counts.", "The d shell of Sr is wide enough to take in part of the neighbours' states, so its weight in the filled states can be too high.", "The remaining notes are on the crystal's structure and ground state.", "r²SCAN can choose the wrong magnetic order, or give one to a crystal that really has none."], "caution": "The crystal's structure or ground state is in some doubt; see the notes after the results.", "structure": {"cell": {"a": 5.487, "b": 7.207, "c": 7.255, "alpha": 77.62, "beta": 72.03, "gamma": 82.16}, "sites": [["Sr", "2i", 0.2273, 0.381, 0.2222], ["Ru", "2i", 0.4096, 0.796, 0.3322], ["Cl", "2i", 0.1892, 0.7184, 0.9048], ["O", "2i", 0.1608, 0.6471, 0.461], ["O", "2i", 0.2793, 0.0135, 0.2471], ["O", "2i", 0.3864, 0.217, 0.5281], ["O", "2i", 0.4353, 0.3224, 0.8611]], "relaxed_in": "r²SCAN", "starting_structure": "a calculated one from the Alexandria database"}, "values": {"filled_shells": {"Ru 4d": {"electrons_per_atom": 5.2, "centre_eV": -6.78, "lower_mark_eV": -7.2, "upper_mark_eV": -3.6}, "Cl 3p": {"electrons_per_atom": 5.7, "centre_eV": -1.69, "lower_mark_eV": -2.7, "upper_mark_eV": -1.3}, "O 2p": {"electrons_per_atom": 4.7, "centre_eV": -4.12, "lower_mark_eV": -7.0, "upper_mark_eV": -2.3}}, "shares_within_0.3_eV_of_the_valence_band_top_percent": {"O 2p": 56, "Ru 4d": 37, "Cl 3p": 3, "Sr 4d": 2, "the rest": 3}, "shares_within_0.3_eV_of_the_conduction_band_bottom_percent": {"O 2p": 57, "Ru 4d": 36, "Cl 3p": 3, "Sr 4d": 2, "the rest": 2}, "shares_of_the_highest_filled_state_percent": {"O 2p": 57, "Ru 4d": 36, "Cl 3p": 3, "Sr 4d": 2, "the rest": 2}, "shares_of_the_lowest_empty_state_percent": {"O 2p": 54, "Ru 4d": 36, "Cl 3p": 5, "Sr 4d": 3, "the rest": 3}, "other_spins_edge_below_the_valence_band_top_eV": 1.13, "other_spins_edge_above_the_conduction_band_bottom_eV": 0.24, "top_and_bottom_have_opposite_spins": false}, "ground_state": {"method": "r²SCAN", "program": "our DFT code", "energy_above_hull_meV_per_atom": 84, "magnetic_order": "ferromagnetic", "kind_of_order_is_decided_in_this_method": false}, "notes_on_the_results": {"notes": ["The remaining notes are on the crystal's structure and ground state.", "The crystal's relaxation began in space group C2/m with 14 atoms in the primitive cell, and didn't keep that symmetry.", "The magnetic order is undecided, since the lowest states are too close to rank with confidence.", "The gap depends on the order: in r²SCAN and on the same k-points, another state, with opposed spins and no net moment, has a gap that is 0.09 eV wider.", "Without a U, the gap in r²SCAN of a compound with moments on an open d shell can be several times too narrow.", "The ground state leaves out spin–orbit coupling, which is strong on Ru, and can change or remove the moments, and with them the order and any gap."]}, "run_times": {"this_property": ["Our DFT code, r²SCAN single point with density of states, 2 runs (28 atoms, 72 k-points, 320-point k-mesh for the density of states, spin-polarised): 5.0 to 5.8 min each on 16 vCPUs (Intel Xeon).", "Of these, the runs added for the analysis of the shells (methods run: r²SCAN) used 80 vCPU-minutes.", "Of these, the runs added for the analysis of the band edges (methods run: r²SCAN) used 93 vCPU-minutes.", "A calculation may also rest on runs that weren't added for it."]}}